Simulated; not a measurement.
{"formula": "K2LiInMo3O12", "space_group": "P2_1", "property": "band gap under pressure", "method": {"name": "r²SCAN, from cells of slightly less and more volume with the shape and atoms relaxed, at 0 K", "program": "dft", "known_error": "In our tests of r²SCAN on nine mostly stiff crystals without moments, the gap's dE/d ln V was on average 1.0 eV from the measured one and its dE/dP 7 meV per GPa, though a soft crystal's error per GPa can be many times that."}, "notes": ["The remaining notes are on the crystal's structure and ground state.", "In a wide-gap oxide of Ti, V, Nb, Ta, Mo or W, the gap in r²SCAN is typically 0 to 15% below the measured edge of absorption, by our tests."], "caution": "Some of these results are doubtful; see the notes after them.", "structure": {"cell": {"a": 7.009, "b": 9.278, "c": 10.191, "beta": 107.4}, "sites": [["K", "2a", 0.0941, -0.0567, 0.0927], ["K", "2a", 0.3351, 0.5, 0.7068], ["Li", "2a", 0.4546, 0.1503, 0.6298], ["In", "2a", 0.2238, 0.9072, 0.7604], ["Mo", "2a", 0.0709, 0.7145, 0.4256], ["Mo", "2a", 0.3021, 0.3285, 0.3119], ["Mo", "2a", 0.4513, 0.2176, 0.9545], ["O", "2a", 0.0322, 0.8749, 0.3343], ["O", "2a", 0.0633, 0.3974, 0.2095], ["O", "2a", 0.122, 0.7469, 0.6059], ["O", "2a", 0.1438, 0.0987, 0.6378], ["O", "2a", 0.2824, 0.6276, 0.4078], ["O", "2a", 0.2808, 0.3505, 0.9596], ["O", "2a", 0.3221, 0.3071, 0.4861], ["O", "2a", 0.3355, 0.727, 0.8946], ["O", "2a", 0.3331, 0.0432, 0.9399], ["O", "2a", 0.3293, 0.1594, 0.247], ["O", "2a", 0.4671, 0.7546, 0.1888], ["O", "2a", 0.4926, 0.9372, 0.7049]], "relaxed_in": "r²SCAN", "starting_structure": "a measured one from the Crystallography Open Database"}, "values": {"gap_slope_with_pressure_meV_per_GPa": -12.0, "gap_slope_with_log_volume_eV": 0.45, "least_direct_gap_slope_with_log_volume_eV": 0.26, "hydrostatic_bulk_modulus_GPa": 37.7}, "ground_state": {"method": "r²SCAN", "program": "dft", "energy_above_hull_meV_per_atom": 0, "band_gap_eV": 4.25, "magnetic_order": "none"}, "notes_on_the_results": {"notes": ["With 2% less and more volume (steps of 0.02 in ln V), and the shape and atoms relaxed, the pressure changes by +0.77 and −0.74 GPa, which is a bulk modulus of 37.7 GPa. Each 1% of volume changes a by 0.25%, b by 0.47% and c by 0.38%, and the angles too.", "The r²SCAN gap changes by −11 meV when squeezed and by +7 meV when stretched, so dE/d ln V is 0.45 eV and dE/dP is −12.0 meV per GPa.", "The least direct gap changes by −7 meV when squeezed and by +3 meV when stretched, so its dE/d ln V is 0.26 eV and its dE/dP is −7.0 meV per GPa. The two sides differ, so that slope is rough.", "A slope of under 1 eV in the volume is within the method's error, so even its sign is unsure.", "The remaining notes are on the crystal's structure and ground state.", "The crystal's relaxation moved far from the starting structure."]}, "run_times": {"this_property": ["r²SCAN relaxation in a fixed cell, 7 runs (38 atoms, 60 k-points): from 39 s (4 steps) to 4.2 min (6 steps) on 16 vCPUs, summing to 20 min.", "r²SCAN single point with band energies, 3 runs (38 atoms, 20 k-points): from 25 s (bands at 57 k-points) to 64 s (bands at 48 k-points) on 16 vCPUs, summing to 2.2 min.", "Together these used 5.8 vCPU-hours."]}}